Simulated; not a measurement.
{"material": "I4/mmm In(110) on Cmcm TlI(111)", "family": "metals on semiconductors and insulators", "design": {"substrate": "TlI", "film": "In", "fit": 1}, "method": "One abrupt interface between two stoichiometric slabs in vacuum, at 0 K, with the film strained to the substrate. Indices are on the axes of each space group's standard setting. Each crystal was relaxed beforehand in r²SCAN+rVV10 in VASP. The learned potential PET-MAD ranked its faces and endings, and with D3 chose the arrangement, and but for magnetic metals and some other magnets set the film's thinning and inner displacements and each slab's far face, which DFT holds as they are. r²SCAN+rVV10 in our DFT code (PAW, 480 eV, dipole correction) relaxed up to 6 Å on each side of the interface, and the same atoms of each slab alone, for up to three pairs of endings. The values are those of the pair with the highest work of separation less the cost of its two cuts, which is the potential's less what the bare slabs gain in DFT. Band edges are those of the unstrained bulk crystals in HSE06, plus any spin–orbit shift, lined up by the atoms' potentials in each slab's middle, and followed to the interface along any field there. The spin–orbit shifts of TlI are HSE06's own, on that build. They're how far the whole zone's edges move, against the mean potential, when the coupling is turned on.", "check_against_measurements": {"summary": "The barriers were compared with published measurements on 249 pairs, whatever face was measured and with a pair's two barriers related by its measured gap, and were 0.45 eV off for electrons and 0.53 for holes (root mean square), with the largest misses on wide gaps. Their differences between two substrates under one metal beat predicting none, though for electrons only narrowly without the gaps of over 5 eV, but those between two metals on one substrate didn't: they were 0.44 eV off against 0.38, though 70% of those measured at 0.2 eV or more had the right sign. The works were compared with those of 62 pairs, mostly from liquid drops on ceramics or glass and then raised by 28% (the median by which the solid metals' calculated surface energies exceed their liquids' measured surface tensions), and were 0.76 J/m² too high on average, most of all on nitrides, SiC and diamond, and their differences were worse than predicting none (1.04 against 0.54 J/m²). The dipole is unchecked. Where two metals' barriers were calculated to differ by 0.65 eV or more, the measured difference was typically a third of that, so a ranking of metals is the calculation's, and may not hold in real contacts. The 25 electron barriers that were calculated at 0.6 eV or less, with 1.5 eV or more for holes, were 0.5 eV too low on average. About a fifth of the library was added after this comparison: most of its magnets, ordered alloys and semimetals, every crystal of over 24 atoms, and those with Pr, Nd or a noble gas. Eleven electron barriers with those metals, seven of them Cr's, were then 0.77 eV off, or 0.43 without Cr on BN, which was 2.2 eV too low. Three more were stopped unfinished.", "properties": {"electron barrier": {"bar": "missed, with an error in a change of substrate of 0.63 eV, against a bar of 0.40 and 1.31 for predicting no change", "least_change_taken_as_resolved": "0.65 eV"}, "hole barrier": {"bar": "missed, with an error in a change of substrate of 0.80 eV, against a bar of 0.40 and 1.71 for predicting no change", "least_change_taken_as_resolved": "0.8 eV"}}, "failed": {"a barrier's change between two metals on one substrate": "an error of 0.44 eV, against a bar of 0.40 and 0.38 for predicting no change", "work of separation": "an error in a change of 1.04 J/m², against a bar of 0.45 and 0.54 for predicting no change"}}, "known_limit": "Against measurements of liquid metals on crystals with a gap, this method's works of separation did worse than predicting no change. They are those of ideal, clean faces, and can be many times the measured ones, above all on diamond, SiC and nitrides. Our DFT code often warns that a k-mesh, which is shifted off Γ, lacks the crystal's symmetry. For 107 bulk crystals with that warning, the HSE06 gaps were within 0.1 eV of VASP's. Its effect on the slabs is untested.", "warnings": ["Nothing tests how far the two crystals would react in time, or whether this interface could be grown. Other faces, endings or oxygen contents can give very different values."], "caution": "Some of these results are doubtful; see the notes after them.", "substrate": {"formula": "TlI", "space_group": "Cmcm", "lattice_lengths_A": [4.593, 12.852, 5.215], "face": "(111)", "cells_in_the_ending": 1, "outer_planes_before_relaxing": "TlI, TlI at 0.9 Å", "on_the_relaxed_bare_face": "each element's outermost atom lies at a depth of 0.0 Å for I and 0.0 Å for Tl", "hse06_gap_eV": 2.14, "r2scan_rvv10_gap_without_spin_orbit_coupling_eV": 2.4, "spin_orbit_coupling_included": true, "bare_ionisation_energy_eV": 5.61, "bare_electron_affinity_eV": 3.47}, "film": {"formula": "In", "space_group": "I4/mmm", "lattice_lengths_A": null, "face": "(110)", "cells_in_the_ending": 1, "outer_planes_before_relaxing": "In, In at 2.3 Å", "note": "The lattice lengths are the unstrained crystal's, and the bare levels the strained film's.", "bare_work_function_eV": 4.12}, "fit": null, "values": {"electron_barrier_eV": 0.77, "hole_barrier_eV": 1.37, "work_of_separation_J_per_m2": 0.4, "shortest_distance_across_A": 3.52, "interface_dipole_eV": -0.11}, "standard_errors": {}, "definitions": {"electron_barrier_eV": "The substrate's conduction edge less the Fermi level.", "hole_barrier_eV": "The Fermi level less the substrate's valence edge.", "work_of_separation_J_per_m2": "The energy to part the interface into two relaxed slabs, with the film still strained.", "shortest_distance_across_A": "The shortest distance between an atom of the substrate and one of the film.", "interface_dipole_eV": "How far joining raises the film's levels against the substrate's, from where a common vacuum level puts them."}, "search": ["the learned potential PET-MAD, with D3's dispersion, relaxed 32 placings, and has a work of separation of 0.38 J/m² for this one", "TlI ends, before relaxing and in one cell of its face, in TlI, TlI at 0.9 Å"], "other_endings": [], "bonding": "shortest distance across 3.52 Å (In–Tl, the film's atom first); contacts within 1.17 times their covalent radii and 0.7 Å of both atoms' shortest: none", "structure": {"cell_A": [[6.824, 0.0, 0.0], [3.091, 13.55, 0.0], [0.0, 0.0, 43.2]], "symbols": "Tl I I Tl Tl I I Tl Tl I I Tl Tl I I Tl Tl I I Tl Tl I I Tl Tl I I Tl Tl I I Tl Tl I I Tl Tl I I Tl Tl I I Tl Tl I I Tl In In In In In In In In In In In In In In In In In In In In In In In In In In In In In In In In In In In In In In In In", "substrate_atoms": 48, "positions_from_the_learned_potential_A": [[0.98, 1.02, 7.06], [1.37, 4.44, 7.02], [4.62, 1.63, 7.8], [5.12, 5.06, 7.91], [2.46, 3.79, 10.18], [1.31, 0.48, 10.35], [6.15, 4.51, 11.09], [4.97, 1.22, 11.2], [4.0, 6.56, 13.6], [2.86, 3.26, 13.7], [6.16, 0.5, 14.46], [6.55, 3.97, 14.56], [4.0, 2.55, 16.93], [4.4, 6.02, 17.03], [0.88, 3.26, 17.79], [8.1, 6.73, 17.89], [5.56, 5.34, 20.25], [4.42, 2.01, 20.45], [2.41, 6.05, 21.13], [1.24, 2.74, 21.16], [5.58, 1.34, 23.67], [5.89, 4.81, 23.7], [2.38, 1.98, 24.36], [2.62, 5.38, 24.47], [2.52, 7.8, 7.06], [2.92, 11.21, 7.02], [6.16, 8.41, 7.8], [6.66, 11.84, 7.91], [4.01, 10.56, 10.18], [2.86, 7.26, 10.35], [7.7, 11.29, 11.09], [6.51, 7.99, 11.2], [5.55, 13.34, 13.6], [4.4, 10.04, 13.7], [7.7, 7.28, 14.46], [8.1, 10.75, 14.56], [5.55, 9.32, 16.93], [5.95, 12.8, 17.03], [2.42, 10.04, 17.79], [9.64, 13.51, 17.89], [7.11, 12.11, 20.26], [5.97, 8.79, 20.46], [3.97, 12.82, 21.2], [2.78, 9.54, 21.17], [7.11, 8.15, 23.7], [7.55, 11.57, 23.71], [3.93, 8.74, 24.34], [4.31, 12.17, 24.62], [3.09, 10.52, 36.18], [4.76, 12.21, 33.91], [3.09, 10.52, 31.66], [4.67, 12.22, 29.37], [3.0, 10.53, 27.31], [6.5, 10.52, 36.18], [8.17, 12.21, 33.91], [6.5, 10.52, 31.66], [8.15, 12.19, 29.49], [6.61, 10.42, 27.08], [3.33, 0.36, 36.18], [5.0, 2.05, 33.91], [3.33, 0.36, 31.66], [4.95, 2.02, 29.5], [3.32, 0.12, 27.2], [6.74, 0.36, 36.18], [1.59, 2.05, 33.91], [6.74, 0.36, 31.66], [1.52, 1.94, 29.25], [6.43, 0.56, 27.07], [3.25, 3.75, 36.18], [4.92, 5.44, 33.91], [3.25, 3.75, 31.66], [5.06, 5.5, 29.44], [3.34, 3.72, 27.35], [6.66, 3.75, 36.18], [1.51, 5.44, 33.91], [6.66, 3.75, 31.66], [1.48, 5.3, 29.42], [6.54, 3.8, 27.03], [3.17, 7.13, 36.18], [4.84, 8.82, 33.91], [3.17, 7.14, 31.66], [4.93, 8.84, 29.34], [3.25, 7.06, 27.34], [6.58, 7.13, 36.18], [8.25, 8.82, 33.91], [6.58, 7.14, 31.66], [8.27, 8.73, 29.48], [6.8, 7.12, 27.06]], "relaxed_positions_A": [[0.98, 1.02, 7.06], [1.37, 4.44, 7.02], [4.62, 1.63, 7.8], [5.12, 5.06, 7.91], [2.46, 3.79, 10.18], [1.31, 0.48, 10.35], [6.15, 4.51, 11.09], [4.97, 1.22, 11.2], [4.0, 6.56, 13.6], [2.86, 3.26, 13.7], [6.16, 0.5, 14.46], [6.55, 3.97, 14.56], [4.0, 2.55, 16.93], [4.4, 6.02, 17.03], [0.88, 3.26, 17.79], [8.1, 6.73, 17.89], [5.55, 5.31, 20.27], [4.42, 1.99, 20.41], [2.4, 6.03, 21.09], [1.25, 2.73, 21.15], [5.56, 1.33, 23.65], [5.88, 4.79, 23.69], [2.38, 1.98, 24.24], [2.66, 5.38, 24.45], [2.52, 7.8, 7.06], [2.92, 11.21, 7.02], [6.16, 8.41, 7.8], [6.66, 11.84, 7.91], [4.01, 10.56, 10.18], [2.86, 7.26, 10.35], [7.7, 11.29, 11.09], [6.51, 7.99, 11.2], [5.55, 13.34, 13.6], [4.4, 10.04, 13.7], [7.7, 7.28, 14.46], [8.1, 10.75, 14.56], [5.55, 9.32, 16.93], [5.95, 12.8, 17.03], [2.42, 10.04, 17.79], [9.64, 13.51, 17.89], [7.11, 12.08, 20.28], [5.97, 8.77, 20.4], [3.97, 12.81, 21.1], [2.8, 9.5, 21.17], [7.12, 8.11, 23.64], [7.58, 11.55, 23.69], [3.97, 8.74, 24.27], [4.34, 12.14, 24.44], [1.49, 10.48, 36.63], [3.15, 12.16, 34.36], [1.49, 10.48, 32.11], [4.88, 12.21, 29.48], [3.14, 10.52, 27.4], [4.9, 10.48, 36.63], [6.56, 12.16, 34.36], [4.9, 10.48, 32.11], [8.18, 12.19, 29.53], [6.64, 10.5, 27.15], [1.73, 0.31, 36.63], [3.39, 2.0, 34.36], [1.73, 0.31, 32.11], [5.13, 2.0, 29.53], [3.45, 0.31, 27.22], [5.14, 0.31, 36.63], [-0.02, 2.0, 34.36], [5.14, 0.31, 32.11], [1.63, 2.0, 29.46], [6.75, 0.36, 27.28], [1.65, 3.7, 36.63], [3.31, 5.39, 34.36], [1.65, 3.7, 32.11], [5.19, 5.42, 29.52], [3.41, 3.72, 27.47], [5.06, 3.7, 36.63], [-0.1, 5.39, 34.36], [5.06, 3.7, 32.11], [1.51, 5.36, 29.5], [6.72, 3.72, 27.07], [1.57, 7.09, 36.63], [3.23, 8.78, 34.36], [1.57, 7.09, 32.11], [5.03, 8.81, 29.49], [3.32, 7.05, 27.47], [4.98, 7.09, 36.63], [6.64, 8.78, 34.36], [4.98, 7.09, 32.11], [8.3, 8.78, 29.52], [6.74, 7.13, 27.15]], "largest_force_eV_per_A": 0.015}, "notes_on_the_results": {"warnings": ["The joined cell has rearranged, moving an atom of In in In by 1.9 Å, and another search could end elsewhere.", "The calculated cell of In differs in shape from its measured one by over 5%, so the fit and the strains may not be the real crystal's.", "The comparison with measurements had no search of the whole zone, and took every spin–orbit shift from r²SCAN, so it doesn't test how the edges of TlI are found here."], "why_null": "Values of lattice_lengths_A and fit that aren't known to be sound are left out."}, "run_times": ["structure search with the learned potential PET-MAD and D3 (88 atoms): 81 s on 16 vCPUs (AMD EPYC).", "r²SCAN+rVV10 potentials and edges of a bulk crystal in our DFT code (4 atoms): 6 s on 16 vCPUs (AMD EPYC).", "HSE06 band edges of a bulk crystal in our DFT code (4 atoms): 13 s on 16 vCPUs (AMD EPYC).", "r²SCAN+rVV10 relaxation of a slab in our DFT code, 3 runs (40 to 88 atoms): 80 to 595 s each on 16 vCPUs (AMD EPYC, Intel Xeon).", "r²SCAN+rVV10 single point of a slab in our DFT code (88 atoms): 199 s on 60 vCPUs (Intel Xeon).", "r²SCAN+rVV10 single point of a slab in our DFT code, 2 runs (40 to 48 atoms): 72 to 194 s each on 16 vCPUs (Intel Xeon).", "HSE06 band edges of TlI, at listed points and over the zone, in our DFT code (4 atoms): 14 s on 16 vCPUs (Intel Xeon).", "HSE06 band edges of TlI over the zone, without and with spin–orbit coupling, each started from r²SCAN, in our DFT code (4 atoms): 87 s on 16 vCPUs (Intel Xeon)."]}